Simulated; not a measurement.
{"formula": "LaCuO2", "space_group": "R-3m", "property": "core-level binding energy in X-ray photoemission", "of": {"line": "La 3d5/2"}, "method": {"name": "HSE06 without the valence electrons' spin–orbit coupling, with a core electron taken out of one atom in a supercell of 64 atoms, and the valence electrons relaxed (ΔSCF)", "program": "dft", "known_error": "In our tests without moments, this calculation in HSE06 put 15 measured lines of elements past Ti too low by 0.4 to 2.8 eV, so only differences between one element's crystals should be set against measurements."}, "notes": ["The hole leaves the supercell charged. The DFT code adds 0.43 eV for its periodic images, with the electrons' permittivity of 4.2 to 4.8 that it gives in r²SCAN.", "Counted from the valence band's top, an energy tells as much of that top as of the atom's charge, and a spectrum that is counted from the Fermi level would lie higher.", "A real line of La is often split, since a hole can change the filling of the f shell or couple to it, and this gives only one energy for it.", "The energies are the calculation's own, with no measured line to set their scale. In the supercell, the DFT code's search for a lower state of the electrons was off. Satellites, vibrations and surfaces are left out.", "The remaining notes are on the crystal's structure and ground state.", "r²SCAN binds monovalent Cu in oxides too weakly against divalent Cu and the metal, by about 0.1 eV for each Cu atom in our test against measurement. So it makes Cu₂O unstable against CuO and Cu, though the real one is stable.", "r²SCAN puts Cu's and Ag's filled d levels too high, so such a compound's gap is typically 0.8 to 1.5 eV too narrow, and can close."], "values": {"binding_energy_from_the_valence_band_top_eV": 827.28, "counted_from": "the valence band's top"}, "structure": {"cell": {"a": 3.852, "c": 16.89}, "sites": [["La", "3a", 0, 0, 0], ["Cu", "3b", 0, 0, 0.5], ["O", "6c", 0, 0, 0.3937]], "relaxed_in": "r²SCAN", "starting_structure": "a measured one from the Crystallography Open Database"}, "ground_state": {"method": "r²SCAN", "program": "dft", "energy_above_hull_meV_per_atom": 19, "magnetic_order": "none"}, "notes_on_the_results": {"notes": ["The energies include +0.05 eV, by which a finer search of the k-points moves their zero in the ground state's own functional."]}, "run_times": {"this_property": ["HSE06 single point (4 atoms, 64 k-points): 14 s on 16 vCPUs (AMD EPYC).", "r²SCAN DFPT permittivity and Born charges with their ground state (4 atoms, 256 k-points, 256-point k-mesh for the field's response in a reduced basis): 2.3 min on 4 vCPUs (Intel Xeon).", "pydefect, image-charge correction: 2 s on 4 vCPUs (AMD EPYC).", "HSE06 ΔSCF core-level binding energy from a ground state and a spin-polarised core-hole run (64 atoms, 4 k-points): 33 min on 16 vCPUs (AMD EPYC).", "r²SCAN single point (4 atoms, 64 k-points): 3 s on 4 vCPUs (Intel Xeon).", "r²SCAN ΔSCF core-level binding energy from a ground state and a spin-polarised core-hole run, with its SCF unconverged (64 atoms, 4 k-points): 2.0 min on 16 vCPUs (AMD EPYC).", "Together these used 9.5 vCPU-hours."]}}